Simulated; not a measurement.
{"formula": "Tl2Co(SeO4)2·6H2O", "space_group": "P2_1/c", "property": "Bader charges", "method": {"name": "r²SCAN+U (U = 2.3 eV on Co), with Bader's analysis of the density", "program": "our DFT code", "known_error": "In our tests on over 100 crystals, our DFT code's and VASP's mean charges of an element differed by 0.01 e in the median, and by about 0.3 e at most, in perchlorates, where our DFT code's match a calculation with all the electrons."}, "notes": ["Sites are numbered by element in the order of the structure's list, and are given only where an element's atoms differ by 0.05 e or more.", "A Bader charge is not an oxidation state: in a salt it's usually smaller, and in an alloy it also counts how the atoms share the space.", "Our own script averages the atoms' charges, and gives any maximum of the density on a bond between two like atoms of a non-metal or metalloid to those atoms.", "The values leave out spin–orbit coupling.", "The remaining notes are on the crystal's structure and ground state.", "In our tests on oxides, the gap in r²SCAN with a U missed measured ones by 0.5 eV on average, and was about as often too wide as too narrow.", "With spin–orbit coupling a gap in r²SCAN+U is usually too narrow, so it needn't be nearer the real one than the gap without.", "r²SCAN+U can choose the wrong magnetic order, or give one to a crystal that really has none."], "caution": "The crystal's structure or ground state is in some doubt; see the notes after the results.", "structure": {"cell": {"a": 6.321, "b": 12.502, "c": 9.335, "beta": 104.84}, "sites": [["Tl", "4e", 0.3435, 0.1588, 0.6381], ["Co", "2a", 0, 0, 0], ["H", "4e", -0.0026, 0.1872, 0.8569], ["H", "4e", 0.0708, 0.5969, 0.7639], ["H", "4e", 0.0962, 0.1217, 0.249], ["H", "4e", 0.3169, 0.0831, 0.2158], ["H", "4e", 0.3308, 0.6407, 0.5249], ["H", "4e", 0.3342, 0.5589, 0.398], ["Se", "4e", 0.2689, 0.6328, 0.0888], ["O", "4e", 0.0347, 0.6764, 0.1158], ["O", "4e", 0.026, 0.1125, 0.8348], ["O", "4e", 0.1667, 0.1064, 0.1693], ["O", "4e", 0.2279, 0.5635, 0.9349], ["O", "4e", 0.2933, 0.5669, 0.4921], ["O", "4e", 0.3946, 0.5549, 0.2278], ["O", "4e", 0.4303, 0.7358, 0.083]], "relaxed_in": "r²SCAN+U (U = 2.3 eV on Co)", "starting_structure": "a calculated one from the Materials Project"}, "values": {"mean_charges_e": {"Tl": 0.85, "Co": 1.49, "H": 0.64, "Se": 2.94, "O": -1.2}, "charges_of_unlike_sites_e": {"O1": -1.15, "O2": -1.27, "O3": -1.26, "O4": -1.13, "O5": -1.27, "O6": -1.14, "O7": -1.15}, "mean_basin_volumes_Å3": {"Tl": 31.4, "Co": 9.4, "H": 1.7, "Se": 8.7, "O": 17.4}}, "ground_state": {"method": "r²SCAN+U", "program": "our DFT code", "energy_above_hull_meV_per_atom": 0, "magnetic_order": "ferromagnetic", "kind_of_order_is_decided_in_this_method": false}, "notes_on_the_results": {"notes": ["The remaining notes are on the crystal's structure and ground state.", "The magnetic order is undecided, since the lowest states are too close to rank with confidence.", "The ground state's band edges weren't searched for again with spin–orbit coupling, so its gap with that may be too wide."]}, "run_times": {"this_property": ["Our DFT code, r²SCAN+U single point with Bader charges (62 atoms, 63 k-points, spin-polarised): 2.5 min on 16 vCPUs (AMD EPYC)."]}}